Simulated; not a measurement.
{"series": "The residual resistivity of CoSi2 (fluorite) with C between the sites (begun near sites of Co, with those atoms pushed between the sites instead)", "what_changes": "their number", "about": "These values are gathered from the members' own records, and the series may have further members that aren't given here. A pair of members is compared in the methods that have both. The methods disagree on it if two put it in opposite orders, each by more than any stated margin, and it's otherwise too close to tell if one is within that margin. Signs are counted likewise. A percentage is null where the mean size is within the margin. Agreement between methods doesn't show that they're right.", "quantities": [{"quantity": "the residual resistivity, in µΩ·cm", "methods_and_checks": ["The Kubo–Greenwood formula on plane-wave DFT in VASP, with our own extrapolation from an added scattering rate η to none, in three random supercells of about 200 sites, with their atoms at rest after relaxations by a learned potential and then PBEsol. The cells' scatter leaves a value unsure by several per cent or more, in all the methods alike, so close members' order is unsure. We didn't calculate whether a crystal would hold so much disorder. We compared about 680 of our results with about 3 defects for each 100 sites, in PBEsol, with the dilute limit by another method and program, which they needn't match exactly. In hosts with ample carriers, about 530 defects with no spin gave a median of 0.99 times that limit, with four fifths between 0.78 and 1.22 times, and all between 0.3 and 2.5. Another 70 weak scatterers, whose limit is under 5 µΩ·cm, gave 0.8 to 2.3 times, and 34 that were run with spin 0.2 to 1.9. In semimetals and other hosts with few carriers, 46 gave 0.1 to 3.3 times. That leaves out the cases that we call unresolved and ten whose guests lay in another place, and no larger amount was compared. The functionals share these errors, so their spread is no bound on them. This method narrowly passed its lab check on crystals. r²SCAN (or PBEsol, for three with moments) was off by a factor of 1.32 on average, where our limit for passing is 1.35, against the measured residual resistivities of 21 crystals with 2 to 26% of vacancies or solutes. It gave 0.6 to 1.3 times the measured value, but 3.5 times for one nitride whose perfect crystal is unstable. It put in the right order all ten pairs that differ only in amount, and whose measured values differ by over 20%. None had interstitials or exchanged atoms, and none was of NiAl, TiN, Ru, Mo, Rh or Ir."], "members": [{"member": "2.9 for each 100 of all its sites", "r²SCAN": 91.4, "PBEsol": 90.2, "LDA": 90.1}, {"member": "5.8 for each 100 of all its sites", "note": "In the relaxation up to 7 of a cell's atoms on sites moved by over 0.6 Å, so many of its defects may have changed their form, and the name says only how they began. A relaxation stopped early, with forces of up to 0.80 eV/Å and pressures of up to 0.9 GPa. ", "r²SCAN": 232.0, "PBEsol": 221.0, "LDA": 219.0}, {"member": "12.1 for each 100 of all its sites", "note": "Above about 300 µΩ·cm, localisation and the functionals' too small gaps matter, so the true value may be far higher. In the relaxation up to 13% of a cell's atoms on sites moved by over 0.6 Å, so the lattice has partly rebuilt itself, and the name says only how it began. A cell changed its shape by 4%, which a film's surroundings might not allow. A relaxation stopped early, with forces of up to 0.45 eV/Å and pressures of up to 0.2 GPa. ", "r²SCAN": 353.0, "PBEsol": 324.0, "LDA": 321.0}], "agreement": {"margin": 2.0, "all methods": {"on_each_member's_sign": {"agree": 3, "disagree": 0}, "on_each_pair's_order": {"agree": 3, "disagree": 0}}, "PBEsol against r²SCAN": {"on_each_member's_sign": {"agree": 3, "disagree": 0}, "on_each_pair's_order": {"agree": 3, "disagree": 0}, "mean_difference": -13.7, "mean_absolute_difference_as_percent_of_the_mean_size": 6.1, "mean_absolute_difference_in_changes_between_members_as_percent_of_their_mean_size": 10.6}, "LDA against r²SCAN": {"on_each_member's_sign": {"agree": 3, "disagree": 0}, "on_each_pair's_order": {"agree": 3, "disagree": 0}, "mean_difference": -15.4, "mean_absolute_difference_as_percent_of_the_mean_size": 6.8, "mean_absolute_difference_in_changes_between_members_as_percent_of_their_mean_size": 11.7}}}]}